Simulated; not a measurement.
{"material": "Si₀.₇₅Ge₀.₂₅/Si₀.₉₀₆₂₅Ge₀.₀₉₃₇₅ on Si₀.₇₅Ge₀.₂₅(001)", "family": "junctions of silicon, germanium and tin", "design": {"substrate": "Si0.75Ge0.25", "face": "001", "first": "Si0.75Ge0.25", "second": "Si0.90625Ge0.09375"}, "junction": "Si₀.₇₅Ge₀.₂₅/Si₀.₉₀₆₂₅Ge₀.₀₉₃₇₅ on Si₀.₇₅Ge₀.₂₅(001)", "substrate": "Si0.75Ge0.25", "face": "001", "method": "VASP. Each layer is strained to the substrate's lattice and relaxed in r²SCAN+rVV10. Its band edges are HSE06's, plus the shift that spin–orbit coupling gives the valence edge in r²SCAN. A superlattice of the two, relaxed in r²SCAN, lines them up. An alloy's conduction edge is the centre of its lowest unfolded valley. Its valence edge comes from the centre of its cell's three top levels, split again by the standard three-band formula, with its parents' calculated splitting under this strain and the cell's own strength of spin–orbit coupling.", "check_against_measurements": {"summary": "Against 19 measured junctions on (001), the barrier for holes missed by 0.10 eV on average, which passed narrowly. Most were measured by only one laboratory each, 17 have pure silicon as one side, and only three differ in tin, by up to 10%. The four barriers for electrons all join silicon to alloys with at most 35% germanium, so those in germanium-rich or tin alloys are unchecked, as are junctions of germanium with its tin alloys, the (110) face and the gaps.", "properties": {"barrier for holes": {"bar": "met", "least_change_taken_as_resolved": "0.2 eV"}, "barrier for electrons": {"bar": "missed, with only four measured junctions against the six needed, though those were 0.05 eV off on average", "least_change_taken_as_resolved": "0.2 eV"}}}, "limits": "The atoms are at rest and the interfaces abrupt. Each layer is taken as coherent and uniform, whether or not it could be grown so. This method's gaps are mostly too small, by up to about 0.3 eV in cubic III–V compounds, 0.5 in cubic II–VI ones and 0.9 in ZnO, so it can close a narrow gap that is really open. Against the centre of the top levels in cells of 256 atoms, in r²SCAN without spin–orbit coupling, an alloy's valence edge was mostly within 0.04 eV, but up to 0.12 too low in alloys of very unlike anions, whose highest, partly localised level lay up to 0.18 above it. The small cell also mixes the valleys, so the conduction edge can lie 0.3 eV above the cell's lowest level, and is then uncertain by about 0.1.", "definition": "A barrier is the step in energy that a carrier meets in passing from the first layer into the second, as the mean of the superlattice's two interfaces. For electrons it is the second layer's conduction edge less the first's, and for holes the first layer's valence edge less the second's.", "barriers_eV": {"HSE06": {"electrons": -0.13, "holes": 0.067}, "HSE06 with spin–orbit coupling": {"electrons": -0.13, "holes": 0.096}}, "alignment_as_calculated": "of type II, with electrons in the second layer and holes in the first, whose edges lie 0.89 eV apart, though its smaller barrier is near enough to zero for the method's error to change the type", "first_layer": {"material": "Si0.75Ge0.25", "cell": "one special quasirandom structure of 32 atoms", "unstrained_a_by_Vegards_law_A": 5.486, "mean_strain_in_plane_percent": 0.0, "strain_along_growth_axis_percent": -0.18, "mean_tensile_stress_in_plane_GPa": 0.2, "mean_bond_lengths_A": {"Ge–Ge": 2.429, "Si–Ge": 2.39, "Si–Si": 2.358}, "band_gap_eV": {"HSE06": 1.059, "HSE06 with spin–orbit coupling": 1.02}, "HSE06_valleys_above_conduction_edge_eV": {"Δ": [0.03, 0.04, 0.0], "X": [0.12, 0.16, 0.09], "L": [0.78, 0.79, 0.78, 0.79], "Γ": [2.09]}, "splitting_of_top_two_valence_bands_from_its_parents_under_this_strain_eV": 0.0, "small_cells_own_highest_level_above_the_valence_edge_eV": 0.005, "structure_before_relaxing": {"cell_A": [[7.758, 0.0, 0.0], [0.0, 7.758, 0.0], [0.0, 0.0, 10.972]], "symbols": ["Si", "Si", "Si", "Ge", "Ge", "Si", "Si", "Si", "Si", "Si", "Si", "Si", "Ge", "Si", "Ge", "Si", "Si", "Si", "Si", "Si", "Ge", "Si", "Si", "Si", "Si", "Ge", "Ge", "Si", "Si", "Ge", "Si", "Si"], "positions_A": [[0.0, 0.0, 0.686], [1.94, 0.0, 2.057], [1.94, 1.94, 3.429], [0.0, 1.94, 4.8], [0.0, 0.0, 6.172], [1.94, 0.0, 7.543], [1.94, 1.94, 8.915], [0.0, 1.94, 10.286], [0.0, 3.879, 0.686], [1.94, 3.879, 2.057], [1.94, 5.819, 3.429], [0.0, 5.819, 4.8], [0.0, 3.879, 6.172], [1.94, 3.879, 7.543], [1.94, 5.819, 8.915], [0.0, 5.819, 10.286], [3.879, 0.0, 0.686], [5.819, 0.0, 2.057], [5.819, 1.94, 3.429], [3.879, 1.94, 4.8], [3.879, 0.0, 6.172], [5.819, 0.0, 7.543], [5.819, 1.94, 8.915], [3.879, 1.94, 10.286], [3.879, 3.879, 0.686], [5.819, 3.879, 2.057], [5.819, 5.819, 3.429], [3.879, 5.819, 4.8], [3.879, 3.879, 6.172], [5.819, 3.879, 7.543], [5.819, 5.819, 8.915], [3.879, 5.819, 10.286]]}, "structure_after_relaxing": {"cell_A": [[7.758, 0.0, 0.0], [0.0, 7.758, 0.0], [0.0, 0.0, 10.953]], "symbols": ["Si", "Si", "Si", "Ge", "Ge", "Si", "Si", "Si", "Si", "Si", "Si", "Si", "Ge", "Si", "Ge", "Si", "Si", "Si", "Si", "Si", "Ge", "Si", "Si", "Si", "Si", "Ge", "Ge", "Si", "Si", "Ge", "Si", "Si"], "positions_A": [[0.004, 0.008, 0.691], [1.947, -0.003, 2.044], [1.967, 1.939, 3.381], [0.002, 1.931, 4.744], [0.004, -0.018, 6.189], [1.944, 0.024, 7.559], [1.944, 1.939, 8.907], [0.011, 1.937, 10.267], [0.024, 3.873, 0.664], [1.943, 3.882, 2.037], [1.944, 5.82, 3.403], [0.031, 5.826, 4.774], [0.025, 3.896, 6.16], [1.967, 3.855, 7.538], [1.947, 5.819, 8.914], [-0.016, 5.822, 10.293], [3.875, 0.003, 0.685], [5.811, 0.023, 2.03], [5.79, 1.919, 3.407], [3.874, 1.955, 4.767], [3.875, 0.006, 6.167], [5.814, -0.003, 7.576], [5.816, 1.92, 8.933], [3.87, 1.933, 10.272], [3.856, 3.877, 0.659], [5.816, 3.854, 2.023], [5.815, 5.84, 3.431], [3.848, 5.802, 4.793], [3.855, 3.872, 6.14], [5.789, 3.883, 7.554], [5.812, 5.839, 8.94], [3.896, 5.826, 10.298]]}}, "second_layer": {"material": "Si0.90625Ge0.09375", "cell": "one special quasirandom structure of 32 atoms", "unstrained_a_by_Vegards_law_A": 5.452, "mean_strain_in_plane_percent": 0.62, "strain_along_growth_axis_percent": -0.56, "mean_tensile_stress_in_plane_GPa": 1.2, "mean_bond_lengths_A": {"Ge–Ge": 2.434, "Si–Ge": 2.392, "Si–Si": 2.36}, "band_gap_eV": {"HSE06": 0.997, "HSE06 with spin–orbit coupling": 0.986}, "HSE06_valleys_above_conduction_edge_eV": {"Δ": [0.11, 0.12, 0.0], "X": [0.22, 0.24, 0.12], "L": [1.0, 0.99, 1.01, 0.99], "Γ": [2.18]}, "splitting_of_top_two_valence_bands_from_its_parents_under_this_strain_eV": 0.065, "small_cells_own_highest_level_above_the_valence_edge_eV": 0.002, "structure_before_relaxing": {"cell_A": [[7.758, 0.0, 0.0], [0.0, 7.758, 0.0], [0.0, 0.0, 10.84]], "symbols": ["Si", "Si", "Si", "Si", "Si", "Si", "Si", "Si", "Si", "Si", "Si", "Si", "Si", "Si", "Si", "Si", "Si", "Si", "Si", "Si", "Si", "Si", "Ge", "Si", "Si", "Si", "Si", "Si", "Si", "Ge", "Si", "Ge"], "positions_A": [[0.0, 0.0, 0.678], [1.94, 0.0, 2.033], [1.94, 1.94, 3.388], [0.0, 1.94, 4.743], [0.0, 0.0, 6.098], [1.94, 0.0, 7.453], [1.94, 1.94, 8.808], [0.0, 1.94, 10.163], [0.0, 3.879, 0.678], [1.94, 3.879, 2.033], [1.94, 5.819, 3.388], [0.0, 5.819, 4.743], [0.0, 3.879, 6.098], [1.94, 3.879, 7.453], [1.94, 5.819, 8.808], [0.0, 5.819, 10.163], [3.879, 0.0, 0.678], [5.819, 0.0, 2.033], [5.819, 1.94, 3.388], [3.879, 1.94, 4.743], [3.879, 0.0, 6.098], [5.819, 0.0, 7.453], [5.819, 1.94, 8.808], [3.879, 1.94, 10.163], [3.879, 3.879, 0.678], [5.819, 3.879, 2.033], [5.819, 5.819, 3.388], [3.879, 5.819, 4.743], [3.879, 3.879, 6.098], [5.819, 3.879, 7.453], [5.819, 5.819, 8.808], [3.879, 5.819, 10.163]]}, "structure_after_relaxing": {"cell_A": [[7.758, 0.0, 0.0], [0.0, 7.758, 0.0], [0.0, 0.0, 10.843]], "symbols": ["Si", "Si", "Si", "Si", "Si", "Si", "Si", "Si", "Si", "Si", "Si", "Si", "Si", "Si", "Si", "Si", "Si", "Si", "Si", "Si", "Si", "Si", "Ge", "Si", "Si", "Si", "Si", "Si", "Si", "Ge", "Si", "Ge"], "positions_A": [[0.007, -0.002, 0.687], [1.936, 0.0, 2.043], [1.936, 1.936, 3.389], [0.004, 1.936, 4.739], [0.004, -0.001, 6.09], [1.936, 0.003, 7.451], [1.939, 1.939, 8.811], [0.028, 1.937, 10.19], [0.004, 3.883, 0.681], [1.936, 3.879, 2.043], [1.94, 5.822, 3.383], [0.007, 5.822, 4.733], [0.028, 3.879, 6.069], [1.936, 3.876, 7.45], [1.916, 5.819, 8.789], [0.005, 5.823, 10.168], [3.872, 0.021, 0.708], [5.822, 0.004, 2.038], [5.822, 1.94, 3.394], [3.875, 1.936, 4.74], [3.875, -0.004, 6.095], [5.823, -0.021, 7.43], [5.819, 1.913, 8.833], [3.851, 1.936, 10.191], [3.875, 3.859, 0.702], [5.822, 3.875, 2.037], [5.819, 5.819, 3.388], [3.872, 5.822, 4.734], [3.851, 3.882, 6.075], [5.823, 3.901, 7.428], [5.843, 5.843, 8.809], [3.876, 5.823, 10.169]]}}, "superlattice_before_relaxing": {"cell_A": [[7.758, 0.0, 0.0], [0.0, 7.758, 0.0], [0.0, 0.0, 32.693]], "symbols": ["Si", "Si", "Si", "Ge", "Ge", "Si", "Si", "Si", "Si", "Si", "Si", "Si", "Ge", "Si", "Ge", "Si", "Si", "Si", "Si", "Si", "Ge", "Si", "Si", "Si", "Si", "Ge", "Ge", "Si", "Si", "Ge", "Si", "Si", "Si", "Si", "Si", "Ge", "Si", "Si", "Si", "Si", "Si", "Si", "Si", "Si", "Si", "Ge", "Ge", "Si", "Si", "Si", "Si", "Si", "Si", "Si", "Si", "Si", "Si", "Si", "Si", "Si", "Si", "Si", "Si", "Si", "Si", "Si", "Si", "Si", "Si", "Si", "Ge", "Si", "Si", "Si", "Si", "Si", "Si", "Ge", "Si", "Ge", "Si", "Si", "Si", "Si", "Si", "Si", "Si", "Si", "Si", "Si", "Si", "Si", "Si", "Si", "Si", "Si"], "positions_A": [[0.004, 0.008, 0.691], [1.947, 7.756, 2.044], [1.967, 1.939, 3.381], [0.002, 1.931, 4.744], [0.004, 7.74, 6.189], [1.944, 0.024, 7.559], [1.944, 1.939, 8.907], [0.011, 1.937, 10.267], [0.024, 3.873, 0.664], [1.943, 3.882, 2.037], [1.944, 5.82, 3.403], [0.031, 5.826, 4.774], [0.025, 3.896, 6.16], [1.967, 3.855, 7.538], [1.947, 5.819, 8.914], [7.742, 5.822, 10.293], [3.875, 0.003, 0.685], [5.811, 0.023, 2.03], [5.79, 1.919, 3.407], [3.874, 1.955, 4.767], [3.875, 0.006, 6.167], [5.814, 7.755, 7.576], [5.816, 1.92, 8.933], [3.87, 1.933, 10.272], [3.856, 3.877, 0.659], [5.816, 3.854, 2.023], [5.815, 5.84, 3.431], [3.848, 5.802, 4.793], [3.855, 3.872, 6.14], [5.789, 3.883, 7.554], [5.812, 5.839, 8.94], [3.896, 5.826, 10.298], [0.004, 0.008, 11.643], [1.947, 7.756, 12.996], [1.967, 1.939, 14.334], [0.002, 1.931, 15.697], [0.024, 3.873, 11.617], [1.943, 3.882, 12.99], [1.944, 5.82, 14.356], [0.031, 5.826, 15.727], [3.875, 0.003, 11.638], [5.811, 0.023, 12.983], [5.79, 1.919, 14.359], [3.874, 1.955, 15.719], [3.856, 3.877, 11.612], [5.816, 3.854, 12.975], [5.815, 5.84, 14.383], [3.848, 5.802, 15.746], [0.007, 7.756, 17.116], [1.936, 0.0, 18.472], [1.936, 1.936, 19.818], [0.004, 1.936, 21.168], [0.004, 7.758, 22.519], [1.936, 0.003, 23.879], [1.939, 1.939, 25.24], [0.028, 1.937, 26.619], [0.004, 3.883, 17.11], [1.936, 3.879, 18.472], [1.94, 5.822, 19.812], [0.007, 5.822, 21.162], [0.028, 3.879, 22.498], [1.936, 3.876, 23.879], [1.916, 5.819, 25.218], [0.005, 5.823, 26.597], [3.872, 0.021, 17.137], [5.822, 0.004, 18.467], [5.822, 1.94, 19.823], [3.875, 1.936, 21.169], [3.875, 7.754, 22.524], [5.823, 7.738, 23.859], [5.819, 1.913, 25.262], [3.851, 1.936, 26.62], [3.875, 3.859, 17.131], [5.822, 3.875, 18.466], [5.819, 5.819, 19.817], [3.872, 5.822, 21.163], [3.851, 3.882, 22.503], [5.823, 3.901, 23.857], [5.843, 5.843, 25.238], [3.876, 5.823, 26.598], [0.007, 7.756, 27.959], [1.936, 0.0, 29.315], [1.936, 1.936, 30.661], [0.004, 1.936, 32.011], [0.004, 3.883, 27.953], [1.936, 3.879, 29.314], [1.94, 5.822, 30.655], [0.007, 5.822, 32.005], [3.872, 0.021, 27.98], [5.822, 0.004, 29.31], [5.822, 1.94, 30.666], [3.875, 1.936, 32.012], [3.875, 3.859, 27.974], [5.822, 3.875, 29.309], [5.819, 5.819, 30.66], [3.872, 5.822, 32.006]]}, "superlattice_after_relaxing": {"cell_A": [[7.758, 0.0, 0.0], [0.0, 7.758, 0.0], [0.0, 0.0, 32.693]], "symbols": ["Si", "Si", "Si", "Ge", "Ge", "Si", "Si", "Si", "Si", "Si", "Si", "Si", "Ge", "Si", "Ge", "Si", "Si", "Si", "Si", "Si", "Ge", "Si", "Si", "Si", "Si", "Ge", "Ge", "Si", "Si", "Ge", "Si", "Si", "Si", "Si", "Si", "Ge", "Si", "Si", "Si", "Si", "Si", "Si", "Si", "Si", "Si", "Ge", "Ge", "Si", "Si", "Si", "Si", "Si", "Si", "Si", "Si", "Si", "Si", "Si", "Si", "Si", "Si", "Si", "Si", "Si", "Si", "Si", "Si", "Si", "Si", "Si", "Ge", "Si", "Si", "Si", "Si", "Si", "Si", "Ge", "Si", "Ge", "Si", "Si", "Si", "Si", "Si", "Si", "Si", "Si", "Si", "Si", "Si", "Si", "Si", "Si", "Si", "Si"], "positions_A": [[0.002, 0.003, 0.691], [1.951, 7.754, 2.035], [1.97, 1.938, 3.375], [0.001, 1.931, 4.737], [0.003, 7.742, 6.193], [1.945, 0.025, 7.566], [1.945, 1.94, 8.916], [0.011, 1.938, 10.276], [0.029, 3.879, 0.663], [1.945, 3.885, 2.036], [1.946, 5.822, 3.402], [0.032, 5.828, 4.774], [0.025, 3.896, 6.161], [1.968, 3.854, 7.543], [1.948, 5.819, 8.922], [7.743, 5.822, 10.304], [3.876, -0.002, 0.665], [5.806, 0.017, 2.023], [5.786, 1.92, 3.394], [3.875, 1.956, 4.764], [3.876, 0.008, 6.171], [5.814, 7.756, 7.584], [5.815, 1.92, 8.944], [3.869, 1.932, 10.285], [3.85, 3.883, 0.647], [5.813, 3.861, 2.012], [5.812, 5.841, 3.432], [3.846, 5.802, 4.797], [3.854, 3.871, 6.142], [5.788, 3.883, 7.562], [5.811, 5.84, 8.951], [3.896, 5.827, 10.313], [0.006, 0.008, 11.65], [1.941, 7.756, 13.014], [1.962, 1.94, 14.352], [0.005, 1.936, 15.739], [0.024, 3.872, 11.629], [1.943, 3.882, 13.004], [1.939, 5.817, 14.373], [0.029, 5.821, 15.759], [3.873, 0.005, 11.656], [5.818, 0.026, 12.992], [5.796, 1.914, 14.378], [3.874, 1.935, 15.734], [3.856, 3.876, 11.626], [5.816, 3.851, 12.992], [5.82, 5.845, 14.393], [3.851, 5.821, 15.753], [0.008, 7.737, 17.121], [1.946, 0.002, 18.457], [1.943, 1.935, 19.806], [0.002, 1.935, 21.147], [0.004, 7.759, 22.505], [1.935, 0.004, 23.871], [1.938, 1.939, 25.235], [0.029, 1.937, 26.617], [0.004, 3.899, 17.117], [1.946, 3.876, 18.457], [1.946, 5.822, 19.798], [0.009, 5.821, 21.146], [0.028, 3.877, 22.483], [1.935, 3.874, 23.87], [1.915, 5.819, 25.211], [0.004, 5.823, 26.593], [3.871, 0.002, 17.096], [5.813, -0.006, 18.451], [5.816, 1.939, 19.8], [3.878, 1.935, 21.159], [3.875, 7.755, 22.517], [5.824, 7.738, 23.851], [5.819, 1.913, 25.257], [3.85, 1.937, 26.619], [3.876, 3.875, 17.091], [5.813, 3.884, 18.451], [5.813, 5.818, 19.811], [3.87, 5.821, 21.159], [3.851, 3.881, 22.496], [5.824, 3.9, 23.849], [5.844, 5.843, 25.231], [3.876, 5.822, 26.595], [0.007, 7.755, 27.956], [1.933, -0.003, 29.316], [1.932, 1.936, 30.657], [0.008, 1.935, 32.022], [0.004, 3.883, 27.951], [1.933, 3.883, 29.317], [1.935, 5.824, 30.665], [0.001, 5.825, 32.021], [3.872, 0.02, 27.981], [5.824, 0.006, 29.311], [5.826, 1.941, 30.671], [3.87, 1.938, 32.005], [3.875, 3.86, 27.976], [5.825, 3.875, 29.31], [5.822, 5.819, 30.659], [3.878, 5.823, 32.003]]}, "run_times": ["r²SCAN+rVV10 relaxation of a strained layer in VASP, 2 runs (32 atoms): 796 to 1,095 s each on 16 vCPUs (AMD EPYC, Intel Xeon).", "r²SCAN and HSE06 levels of a strained layer in VASP, 2 runs (32 atoms): 406 to 1,542 s each on 16 vCPUs (AMD EPYC).", "r²SCAN levels of a strained layer, without and with spin–orbit coupling, in VASP, 2 runs (32 atoms): 342 to 363 s each on 16 vCPUs (AMD EPYC, Intel Xeon).", "r²SCAN relaxation of the superlattice in VASP (96 atoms): 503 s on 60 vCPUs (Intel Xeon)."]}